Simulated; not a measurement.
{"formula": "Zn4AsNI2", "space_group": "I-4", "property": "orbital make-up of the electronic states", "method": {"name": "r²SCAN, with Löwdin's projections of the states", "program": "our DFT code", "known_error": "In our tests on 61 crystals, our DFT code and VASP agreed within 0.05 eV on a centre and 1 point on a share nine times in ten, but another choice of orbitals often changes a share by 10 to 60% of itself, and typically moves a centre by 0.1 eV, or by 0.3 for an early metal's d and 0.7 for a metal's p."}, "notes": ["Our DFT code projects the states on free atoms' orbitals, made orthogonal by Löwdin's method, and our own script averages over energy, so counts and shares are approximate.", "A shell's centre is the mean energy of the middle 80% of its filled states, over all its element's atoms, and its marks are the means around their 10% and 90% points. Its count includes its share of the bonds, so a formally empty shell has one too.", "What a shell has below the lowest energy that is counted, as in the 2s bands of N, O and F, is left out, so its count can be short.", "In our tests against measurement (in arXiv:1505.05245 and arXiv:2007.11150), r²SCAN put the d states of Zn and Cd 1.6 to 3.2 eV too high.", "Energies are from the valence-band top, and states are counted down to −12 eV, or −17 for Zn 3d and As 4s. A shell may have gaps between its marks, so its centre is a mean and needn't be a level. Weight in a distant band can pull a mark far out, and the centre too.", "The shares of the highest filled and the lowest empty state are means over any states that are degenerate with them. Those within 0.3 eV can differ, since a flatter band nearby can outweigh that state.", "These states are calculated without spin–orbit coupling, which would split I 5p.", "The remaining notes are on the crystal's structure and ground state.", "The gap in r²SCAN is typically 20 to 30% too narrow, by our tests.", "With spin–orbit coupling a gap in r²SCAN is usually too narrow, so it needn't be nearer the real one than the gap without."], "caution": "Some of these results are doubtful; see the notes after them.", "values": {"filled_shells": {"Zn 3d": {"electrons_per_atom": 10.0, "centre_eV": -6.27, "lower_mark_eV": -6.8, "upper_mark_eV": -5.7}, "As 4s": {"electrons_per_atom": 1.8, "centre_eV": -10.25, "lower_mark_eV": -10.5, "upper_mark_eV": -6.1}, "As 4p": {"electrons_per_atom": 4.6, "centre_eV": -1.76, "lower_mark_eV": -4.9, "upper_mark_eV": -0.4}, "N 2p": {"electrons_per_atom": 4.9, "centre_eV": -2.94, "lower_mark_eV": -6.9, "upper_mark_eV": -0.8}, "I 5p": {"electrons_per_atom": 5.6, "centre_eV": -2.42, "lower_mark_eV": -4.4, "upper_mark_eV": -0.8}}, "shares_within_0.3_eV_of_the_valence_band_top_percent": {"As 4p": 38, "I 5p": 34, "N 2p": 16, "Zn 3d": 6, "the rest": 7}, "shares_within_0.3_eV_of_the_conduction_band_bottom_percent": {"As 4s": 11, "I 5p": 3, "Zn 3d": 2, "N 2p": 2, "As 4p": 2, "the rest": 80}, "shares_of_the_highest_filled_state_percent": {"As 4p": 36, "I 5p": 34, "N 2p": 18, "Zn 3d": 6, "the rest": 5}, "shares_of_the_lowest_empty_state_percent": {"As 4s": 12, "Zn 3d": 2, "the rest": 85}}, "structure": {"cell": {"a": 5.863, "c": 10.86}, "sites": [["Zn", "8g", 0.131, 0.2829, 0.1379], ["As", "2a", 0, 0, 0], ["N", "2c", 0, 0.5, 0.25], ["I", "2b", 0, 0, 0.5], ["I", "2d", 0, 0.5, 0.75]], "relaxed_in": "r²SCAN", "starting_structure": "a calculated one from the Open Quantum Materials Database"}, "ground_state": {"method": "r²SCAN", "program": "our DFT code", "energy_above_hull_meV_per_atom": 14, "magnetic_order": "none"}, "notes_on_the_results": {"notes": ["The rest of the states lies in shells that aren't named, such as most elements' outer s, or in no orbital, as between the atoms. At the conduction-band bottom it is so large that the named shells are a poor description. Most metals' empty p shells aren't projected on, so their neighbours' counts and shares take in part of that weight."]}, "run_times": {"this_property": ["Our DFT code, r²SCAN single point with density of states (8 atoms, 5×5×5 k-mesh, 11×11×11 k-mesh for the density of states): 27 s on 16 vCPUs (Intel Xeon)."]}}